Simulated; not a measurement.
{"formula": "Na4InPu3S8", "space_group": "R-3m", "property": "magnetic ground state among collinear orders", "method": {"name": "r²SCAN", "program": "dft", "known_error": "On compounds of Ce, Yb and the actinides in our tests, it told rightly whether a magnet has a net moment or is an antiferromagnet in 29 of 41, and gave moments to 30 of 43 that have no magnetic order."}, "notes": ["The moments are spins alone, and a site's is that within a sphere whose radius is about 0.4 of its atom's shortest bond.", "A label such as S1 counts that element's sites, in the structure's order.", "The values with spin–orbit coupling rest on a further run, with no atom moved and the spins started along c. All the others leave it out. A small change in an actinide's spin doesn't show that the coupling matters little.", "The polarisation is averaged over about 0.1 eV.", "A partly filled 5f shell has several states in r²SCAN, and a calculation can end in one that is up to 0.1 eV per atom above the lowest, with another gap and another ranking of the magnetic orders.", "The moments on plutonium are the spins alone, without the orbital moment, which opposes the spin and is usually as large or larger. The real moments on plutonium, and their order, may be quite different, or they may vanish. With five 5f electrons plutonium's real moment is about 1 μB at most, and with six it is zero, so a larger spin here doesn't mean a larger real moment.", "r²SCAN can give a metal moments that are too large, or that the real one lacks, and can choose the wrong order."], "caution": "Some of these results are doubtful; see the notes after them.", "values": {"magnetic_order": "ferromagnetic", "kind_of_order_is_decided_in_this_method": false, "net_moment_μB_per_formula_unit": 15.0, "magnetisation_T": 0.47, "site_moments_μB": {"Pu": 4.73, "S1": -0.07, "S2": -0.04}, "spin_polarisation_at_fermi_level_percent": 93, "with_spin_orbit": {"sizes_of_spin_moments_μB": {"Pu": 4.54}, "net_spin_moment_μB_per_formula_unit": 14.52}, "without_it_on_the_same_k_points": {"sizes_of_spin_moments_μB": {"Pu": 4.73}, "net_spin_moment_μB_per_formula_unit": 15.0}, "list_of_orders": [{"order": "parallel spins", "energy_meV_per_magnetic_atom": 0}, {"order": "spins opposed in none of the Pu–Pu pairs at 4.03 Å and all at 7.01 Å", "energy_meV_per_magnetic_atom": 0.5}, {"order": "spins opposed in 1/3 of the Pu–Pu pairs at 4.03 Å and 1/6 at 7.01 Å", "energy_meV_per_magnetic_atom": 15.9}, {"order": "spins opposed in 1/3 of the Pu–Pu pairs at 4.03 Å and 1/3 at 7.01 Å", "energy_meV_per_magnetic_atom": 16.1}]}, "structure": {"cell": {"a": 8.051, "c": 19.844}, "sites": [["Na", "3a", 0, 0, 0], ["Na", "9e", 0.5, 0, 0], ["In", "3b", 0, 0, 0.5], ["Pu", "9d", 0.5, 0, 0.5], ["S", "6c", 0, 0, 0.2441], ["S", "18h", 0.1609, 0.8391, 0.576]], "relaxed_in": "r²SCAN", "starting_structure": "a calculated one from the Alexandria database"}, "ground_state": {"method": "r²SCAN", "program": "dft", "energy_above_hull_meV_per_atom": 21}, "notes_on_the_results": {"notes": ["By their coarse meshes of k-points, the list's energies can be several meV off.", "The magnetic order is undecided, since the lowest states are too close to rank with confidence. One of them has opposed spins and no net moment, and the values are for another.", "This is the lowest state found from eight collinear starts. The list's distances and energies, per Pu, are from rougher runs with fewer k-points, on the structure relaxed from parallel spins. With the full k-points, and relaxed only where that promised a gain, the best other state lies 0.5 meV per Pu higher. The list leaves out further states, from +27 up.", "The minority spin has a gap of 1.98 eV, with the Fermi level within 0.05 eV of its upper edge. r²SCAN puts the filled 5f levels of plutonium too high and the empty ones too low, which can close a gap, and then makes its magnetic order and spin polarisation unreliable.", "The ground state's bands, in r²SCAN, touch or overlap only slightly, and that functional can close a real gap.", "Spin–orbit coupling takes the ground state's density of states at the Fermi level from 0.06 to 0.10 per eV per atom."]}}